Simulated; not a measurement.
{"series": "TiBr3*, on the clean faces of conductors", "what_changes": "the face", "about": "These values are gathered from the members' own records, and the series may have further members that aren't given here. A pair of members is compared in the methods that have both. The methods disagree on it if two put it in opposite orders, each by more than any stated margin, and it's otherwise too close to tell if one is within that margin. Signs are counted likewise. A percentage is null where the mean size is within the margin. Agreement between methods doesn't show that they're right.", "quantities": [{"quantity": "the energy of TiBr3(g) → TiBr3*, in eV", "methods_and_checks": ["Plane-wave PAW DFT. rev-vdW-DF2 made the structures and vibrations, from starts that learned potentials proposed, and r²SCAN+rVV10, optB88-vdW and RPBE are single points on those structures. optB88-vdW is close kin to rev-vdW-DF2, so their agreement shows little, and RPBE has no dispersion, so it binds large fragments too weakly. A star marks what is adsorbed. Each fragment is alone in its cell on a clean face, where a film that grows is crowded and rough. Energies are electronic, with no zero-point energy unless they say so. Against 9 binding energies of H, O and small molecules on Ru, Rh and Ir, derived from measurements, the mean absolute error was 0.33 eV (29% of the mean size) in rev-vdW-DF2, 0.49 (43%) in r²SCAN+rVV10, 0.33 (29%) in optB88-vdW and 0.29 (25%) in RPBE. In rev-vdW-DF2, all of them were too strong. RPBE's error is mostly that of NH₃ and two alkanes, which it binds too weakly or not at all. In rev-vdW-DF2, 7 differences between them of over 0.2 eV (0.61 on average) were 25% off, and 100% had the right sign. So rev-vdW-DF2 missed our pass mark (0.2 eV and 25%, with differences under 50% off and 85% right in sign). Trends between faces are barely tested. No measured case had a halogen, a precursor or a large ligand, or was on Mo or a compound. In all 26 whole reactions that were checked against tabulated enthalpies (of metal halides, carbonyls and RuO₄), all four methods put the way from the gaseous precursor to the film too far uphill, by a mean 1.6 to 1.9 eV a molecule (47% to 57% of the mean size). Their spread doesn't show this error, and how it's shared among the steps is unknown."], "members": [{"member": "Al₃Ti(110)", "note": "It has a moment in r²SCAN+rVV10 that differs from rev-vdW-DF2's by over 2 μB, so that energy may include the slab's own magnetism. It had the program's warning on its electronic state: unconfirmed state.", "rev-vdW-DF2": -2.74, "r²SCAN+rVV10": -2.78, "optB88-vdW": -2.71, "RPBE": -1.61}, {"member": "TiN(100)", "rev-vdW-DF2": -3.37, "r²SCAN+rVV10": -3.65, "optB88-vdW": -3.46, "RPBE": -1.81}, {"member": "TiSi(210)", "rev-vdW-DF2": -3.37, "r²SCAN+rVV10": -3.28, "optB88-vdW": -3.32, "RPBE": -1.87}, {"member": "γ-TiAl(110)", "note": "It has a moment, but r²SCAN+rVV10 would make the whole slab a magnet. So that method ran without spin, and its energy includes rev-vdW-DF2's change with spin, of -0.00 eV. It has a moment in RPBE that differs from rev-vdW-DF2's by over 2 μB, so that energy may include the slab's own magnetism.", "rev-vdW-DF2": -2.85, "r²SCAN+rVV10": -2.78, "optB88-vdW": -2.82, "RPBE": -1.8}], "agreement": {"margin": 0.05, "all methods but RPBE": {"on_each_member's_sign": {"agree": 4, "disagree": 0}, "on_each_pair's_order": {"agree": 4, "disagree": 0, "too_close_to_tell": 2}}, "all methods": {"on_each_member's_sign": {"agree": 4, "disagree": 0}, "on_each_pair's_order": {"agree": 3, "disagree": 1, "too_close_to_tell": 2}}, "r²SCAN+rVV10 against rev-vdW-DF2": {"on_each_member's_sign": {"agree": 4, "disagree": 0}, "on_each_pair's_order": {"agree": 4, "disagree": 0, "too_close_to_tell": 2}, "mean_difference": -0.04, "mean_absolute_difference_as_percent_of_the_mean_size": 3.9, "mean_absolute_difference_in_changes_between_members_as_percent_of_their_mean_size": 50.6}, "optB88-vdW against rev-vdW-DF2": {"on_each_member's_sign": {"agree": 4, "disagree": 0}, "on_each_pair's_order": {"agree": 5, "disagree": 0, "too_close_to_tell": 1}, "mean_difference": 0.005, "mean_absolute_difference_as_percent_of_the_mean_size": 1.6, "mean_absolute_difference_in_changes_between_members_as_percent_of_their_mean_size": 17.4}, "RPBE against rev-vdW-DF2": {"on_each_member's_sign": {"agree": 4, "disagree": 0}, "on_each_pair's_order": {"agree": 4, "disagree": 0, "too_close_to_tell": 2}, "mean_difference": 1.31, "mean_absolute_difference_as_percent_of_the_mean_size": 42.5, "mean_absolute_difference_in_changes_between_members_as_percent_of_their_mean_size": 78.8}}}]}